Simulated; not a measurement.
{"formula": "Rb2Na4Co2O5", "space_group": "P4_2/mnm", "property": "magnetic ground state among collinear orders", "method": {"name": "r²SCAN+U (U = 2.3 eV on Co)", "program": "dft", "known_error": "On oxides and halides with a U in our tests, it told rightly whether a magnet has a net moment or is an antiferromagnet in 158 of 184, missed measured ordered moments by 0.3 μB on average, and gave an order to 10 of 11 that really have none. Its competing phases and elements may have used one too. Put on one zero, their energies agreed within 0.13 meV per atom in nine of ten, but about one magnetic run in fifty ended in another state."}, "notes": ["The moments are spins alone, and a site's is that within a sphere whose radius is about 0.4 of its atom's shortest bond.", "A label such as O2 counts that element's sites, in the structure's order.", "In our tests on oxides, the gap in r²SCAN with a U missed measured ones by 0.5 eV on average, and was about as often too wide as too narrow."], "caution": "Some of these results are doubtful; see the notes after them.", "structure": {"cell": {"a": 6.44, "c": 10.134}, "sites": [["Rb", "4f", 0.304, 0.304, 0], ["Na", "4d", 0, 0.5, 0.25], ["Na", "4e", 0, 0, 0.2234], ["Co", "4g", 0.2098, 0.7902, 0], ["O", "2a", 0, 0, 0], ["O", "8j", 0.2213, 0.2213, 0.3322]], "relaxed_in": "r²SCAN+U (U = 2.3 eV on Co)", "starting_structure": "a measured one from the Crystallography Open Database"}, "values": {"magnetic_order": "antiferromagnetic", "kind_of_order_is_decided_in_this_method": true, "net_moment_μB_per_formula_unit": 0.0, "site_moments_μB": {"Co": [2.32, -2.32], "O2": [0.15, -0.15]}, "list_of_orders": [{"order": "the ground state's order (spins opposed in all of the Co–Co pairs at 3.84 Å and all at 4.62 Å)", "energy_meV_per_magnetic_atom": -62}, {"order": "spins opposed in all of the Co–Co pairs at 3.84 Å and half at 4.62 Å", "energy_meV_per_magnetic_atom": -61}, {"order": "spins opposed in all of the Co–Co pairs at 3.84 Å and none at 4.62 Å", "energy_meV_per_magnetic_atom": -60}, {"order": "spins opposed in half of the Co–Co pairs at 3.84 Å and half at 4.62 Å", "energy_meV_per_magnetic_atom": -31}, {"order": "parallel spins", "energy_meV_per_magnetic_atom": 0}]}, "ground_state": {"method": "r²SCAN+U", "program": "dft", "energy_above_hull_meV_per_atom": 0}, "notes_on_the_results": {"notes": ["By their coarse meshes of k-points, the list's energies can be several meV off.", "Spins are opposed in all of the Co–Co pairs at 3.82 Å and in all at 4.61 Å. The spins form alternating (100) layers, 3.2 Å apart. The pairs that O bridges at over 140° are Co–O–Co at 3.82 Å (180°), all opposed.", "This is the lowest state found from ten collinear starts. The list's distances and energies, per Co, are from rougher runs with fewer k-points, on the structure relaxed from parallel spins. With the two compared states relaxed and with the full k-points, this state lies 65 meV per Co below parallel spins. The list leaves out further states, from −3.5 up.", "The electrons with a U may settle in several states, and this is the lowest that a search found in this cell."]}}